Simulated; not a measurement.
{"material": "amorphous SiO₂/largely crystalline HfO₂ with an oxide layer of 50% Cs and 50% Tl", "family": "dipole layers between amorphous silica and largely crystalline hafnia", "design": {"dopant": "Tl", "codopant": "Cs", "share": 50}, "added_cations_1e14_per_cm2": {"Cs": 3.63, "Tl": 3.63}, "method": "Learned potentials made this structure. NEP89 quenched the two films, and PET-MAD relaxed them, and then, with every mass set to 25 u, melted the middle of the stack at 5000 K, held it at 3200 K for 4.5 ps, cooled it to 1400 K in 9 ps and then to 100 K, and relaxed it. r²SCAN at 500 eV (PAW, Γ point, dipole correction) then relaxed it for up to 12 steps, towards 0.12 eV/Å. Atoms tagged 0 stayed where the potentials put them, and those tagged 2 moved as one body. The undoped stacks' and crystalline oxides' values were calculated beforehand in the DFT code, with the same PAW files. A threshold shift is the vacuum step of a blank, which is the same stack with a layer of HfO₂, less this stack's.", "check_against_measurements": "This method missed its check: for six elements, differences between mean shifts were 0.32 V off, where 0.25 was allowed and predicting no change gives 0.44. That supports a large change's direction, and not its size. The other quantities are unchecked. No measured shift was compared for Cs. No measured shift was compared for Tl.", "limits": "There is no silicon channel, gate metal or fixed charge, and the layer was put at the interface by hand. The potentials have no explicit long-range electrostatics. PET-MAD's energies favour large dipoles more than r²SCAN's do, so it probably exaggerates differences between layers. The slab's free faces can set its gap. The melt's height is fixed by an assumed volume for each oxide, which the added thickness mostly repeats.", "note": "This is one small glass. Its step scatters from glass to glass by 0.6 to 1.2 V, depending on the layer, so only the mean of many is a prediction. A state's shares are as the DFT code divides it among the atoms, and another division would give other shares.", "zero_of_the_shifts": "The blank only adds HfO₂ to HfO₂, which should shift nothing, yet its vacuum step lies 0.26 ± 0.05 V from that of the stack with no layer, for an unknown cause. So the zero of these shifts is unsure by about that much, and those from the blank were mostly more negative than the measured ones.", "threshold_shift_of_all_cells_V": {"mean": -1.722, "standard_error": 0.103, "cells": 122, "mean_from_the_stack_with_no_layer": -1.457}, "r2SCAN": {"vacuum_step_hafnia_less_silica_eV": -0.174, "slab_gap_eV": 3.365, "highest_filled_state_shares": {"Si": 0.01, "O": 0.61, "Hf": 0.03, "Tl": 0.32, "Cs": 0.03}, "lowest_empty_state_shares": {"Si": 0.01, "O": 0.28, "Hf": 0.05, "Tl": 0.55, "Cs": 0.11}, "threshold_shift_V": -1.918, "largest_force_left_eV_per_angstrom": 0.085, "dopants": {"Cs": {"effective_coordination_number": 4.19, "oxygen_bond_angstrom": 3.027, "share_of_its_oxygens_on_Si": 0.6, "share_of_its_oxygens_on_Hf": 0.53}, "Tl": {"effective_coordination_number": 2.32, "oxygen_bond_angstrom": 2.416, "share_of_its_oxygens_on_Si": 0.75, "share_of_its_oxygens_on_Hf": 0.25}}, "Si_O_Si_bridges": 43, "oxygens_on_one_Si": 9, "O_O_bonds": 0}, "structure_from_the_learned_potentials": {"cell_angstrom": [10.5, 10.5, 30.0], "elements": "Si O Si Si Si O O O O Si O O Si O O O O O Si O O Si O O Si Si O Si O Si O O O O Si O O Si O Si O O O Si Si O Si Si Si O Si O O O Si O O O O O O O O Si O O O O O Si O O O Hf Hf Hf Hf Hf Hf O Hf O Hf O O O O O Hf Hf O O O O Hf O O O Hf O O O O O Hf O O O O Hf Hf Hf Hf O O O O O O O O Hf O Hf O O O Hf O O O O Hf O O O O Hf O Hf O O Hf O Tl Tl Cs O Cs O O Tl Tl Cs O Cs", "tags": "111101100011101111100011001001100010010001111001001111000110010000110111121221211111212122211222211112121211212212112211112112211122112222221222111111111111", "positions_angstrom": [[8.464, 8.653, 12.109], [9.143, 1.989, 17.309], [5.786, 9.157, 11.041], [2.13, 7.014, 9.463], [8.864, 7.868, 6.415], [0.412, 1.324, 11.45], [1.209, 5.736, 9.86], [5.533, 2.681, 6.753], [7.373, 4.471, 6.113], [2.384, 2.802, 8.968], [2.317, 10.135, 12.295], [9.39, 4.377, 10.356], [4.87, 4.638, 11.785], [10.433, 10.126, 8.644], [3.152, 9.902, 9.729], [8.796, 1.224, 9.858], [8.714, 7.923, 10.633], [3.471, 1.93, 9.819], [7.708, 7.529, 9.426], [9.747, 3.645, 5.464], [7.304, 3.575, 8.557], [9.928, 2.061, 5.844], [4.386, 8.596, 11.663], [8.89, 7.852, 13.398], [4.35, 5.27, 8.873], [6.373, 3.944, 7.263], [2.076, 7.869, 10.852], [0.784, 9.171, 7.632], [3.167, 4.187, 8.754], [2.144, 3.836, 12.995], [0.814, 4.318, 12.102], [6.188, 0.344, 5.734], [8.029, 0.079, 7.579], [1.421, 7.861, 8.317], [0.512, 4.421, 10.513], [2.064, 2.247, 7.505], [4.922, 0.519, 8.087], [10.483, 1.068, 17.398], [10.311, 8.581, 6.494], [8.949, 4.845, 6.246], [3.718, 6.763, 8.952], [2.138, 4.449, 14.43], [6.863, 9.035, 12.207], [8.434, 4.643, 9.069], [4.28, 0.558, 9.539], [1.906, 10.106, 6.948], [2.13, 1.106, 6.372], [9.289, 1.114, 11.419], [5.07, 1.144, 6.586], [5.334, 5.141, 7.604], [2.951, 9.19, 11.17], [2.417, 2.24, 12.829], [5.458, 0.204, 10.602], [7.552, 5.924, 9.479], [7.746, 10.481, 5.974], [3.649, 1.097, 5.788], [9.071, 6.394, 5.74], [5.174, 4.965, 10.264], [0.664, 0.682, 14.076], [9.815, 1.931, 7.473], [0.899, 1.515, 5.373], [5.904, 4.536, 12.908], [9.45, 4.824, 7.802], [9.256, 0.728, 8.412], [8.181, 7.773, 7.9], [7.981, 8.925, 5.534], [3.316, 4.547, 12.018], [8.465, 2.069, 12.367], [8.751, 1.072, 5.256], [1.371, 0.963, 12.703], [6.296, 8.286, 9.751], [1.035, 3.125, 9.728], [0.107, 8.573, 19.118], [7.032, 9.109, 24.314], [5.263, 7.53, 19.513], [8.782, 6.525, 23.215], [5.279, 1.273, 23.213], [3.553, 4.839, 20.593], [5.28, 6.522, 23.216], [8.753, 8.955, 20.729], [7.035, 4.872, 20.575], [0.208, 6.084, 19.091], [8.651, 2.259, 19.337], [5.259, 6.269, 21.092], [1.778, 10.404, 24.684], [8.708, 3.728, 20.807], [0.035, 5.116, 22.736], [1.854, 6.25, 21.116], [0.031, 9.111, 24.315], [1.78, 6.523, 23.22], [0.027, 10.365, 22.731], [1.781, 0.998, 20.992], [1.851, 3.754, 20.81], [3.528, 10.36, 22.729], [0.031, 3.859, 24.317], [7.032, 2.386, 22.925], [1.778, 2.71, 24.74], [6.888, 6.196, 19.054], [8.69, 7.472, 19.172], [5.264, 8.982, 20.917], [8.764, 6.235, 20.962], [8.782, 7.96, 24.742], [10.474, 0.75, 19.05], [5.28, 10.401, 24.686], [7.038, 10.074, 20.59], [0.032, 7.642, 22.925], [0.029, 3.291, 19.206], [6.929, 0.953, 19.133], [8.778, 10.402, 24.69], [3.518, 10.102, 20.594], [8.782, 1.274, 23.215], [3.531, 9.109, 24.313], [0.004, 10.004, 20.636], [1.78, 7.963, 24.744], [5.257, 1.001, 21.114], [10.4, 10.253, 16.523], [7.032, 10.359, 22.729], [3.53, 7.635, 22.928], [3.526, 8.664, 19.046], [9.211, 10.07, 11.942], [8.92, 7.402, 17.188], [5.29, 2.24, 19.529], [0.03, 2.393, 22.922], [1.881, 2.271, 19.341], [1.8, 8.955, 20.921], [7.031, 7.636, 22.926], [8.777, 5.151, 24.687], [1.822, 7.45, 19.529], [8.78, 0.988, 21.026], [6.924, 8.672, 19.017], [5.28, 2.709, 24.739], [3.527, 5.108, 22.733], [0.014, 4.79, 20.599], [5.28, 3.726, 20.911], [7.028, 5.11, 22.731], [3.53, 2.386, 22.926], [5.278, 5.151, 24.689], [3.529, 3.858, 24.317], [8.782, 2.71, 24.742], [1.778, 1.275, 23.211], [3.633, 0.943, 19.078], [5.281, 7.96, 24.74], [7.031, 3.857, 24.315], [1.78, 5.152, 24.696], [8.412, 4.222, 13.171], [8.832, 0.494, 14.634], [10.35, 4.539, 16.451], [6.942, 3.438, 18.994], [3.122, 0.194, 15.755], [1.4, 1.89, 17.334], [3.61, 3.43, 18.973], [0.552, 8.146, 16.754], [7.39, 8.039, 15.494], [4.343, 4.801, 16.317], [3.566, 6.187, 19.055], [1.075, 7.138, 13.443]]}, "structure_after_r2SCAN": {"cell_angstrom": [10.5, 10.5, 30.0], "elements": "Si O Si Si Si O O O O Si O O Si O O O O O Si O O Si O O Si Si O Si O Si O O O O Si O O Si O Si O O O Si Si O Si Si Si O Si O O O Si O O O O O O O O Si O O O O O Si O O O Hf Hf Hf Hf Hf Hf O Hf O Hf O O O O O Hf Hf O O O O Hf O O O Hf O O O O O Hf O O O O Hf Hf Hf Hf O O O O O O O O Hf O Hf O O O Hf O O O O Hf O O O O Hf O Hf O O Hf O Tl Tl Cs O Cs O O Tl Tl Cs O Cs", "tags": "111101100011101111100011001001100010010001111001001111000110010000110111121221211111212122211222211112121211212212112211112112211122112222221222111111111111", "positions_angstrom": [[8.488, 8.611, 12.121], [9.315, 1.659, 17.596], [5.811, 9.153, 11.042], [2.131, 7.011, 9.466], [8.864, 7.868, 6.415], [0.422, 1.311, 11.511], [1.206, 5.732, 9.844], [5.533, 2.681, 6.753], [7.373, 4.471, 6.113], [2.384, 2.802, 8.968], [2.389, 10.156, 12.262], [9.393, 4.374, 10.354], [4.895, 4.567, 11.787], [10.433, 10.126, 8.644], [3.177, 9.867, 9.706], [8.828, 1.198, 9.881], [8.724, 7.906, 10.627], [3.463, 1.912, 9.813], [7.712, 7.525, 9.427], [9.747, 3.645, 5.464], [7.304, 3.575, 8.557], [9.928, 2.061, 5.844], [4.415, 8.569, 11.645], [8.922, 7.775, 13.382], [4.35, 5.27, 8.873], [6.373, 3.944, 7.263], [2.085, 7.858, 10.861], [0.784, 9.171, 7.632], [3.167, 4.187, 8.754], [2.132, 3.849, 13.026], [0.828, 4.337, 12.102], [6.188, 0.344, 5.734], [8.029, 0.079, 7.579], [1.421, 7.861, 8.317], [0.515, 4.423, 10.518], [2.064, 2.247, 7.505], [4.922, 0.519, 8.087], [10.699, 0.81, 17.665], [10.311, 8.581, 6.494], [8.949, 4.845, 6.246], [3.718, 6.763, 8.952], [2.064, 4.443, 14.469], [6.893, 9.025, 12.199], [8.436, 4.642, 9.075], [4.284, 0.545, 9.542], [1.906, 10.106, 6.948], [2.13, 1.106, 6.372], [9.304, 1.065, 11.459], [5.07, 1.144, 6.586], [5.334, 5.141, 7.604], [2.983, 9.169, 11.157], [2.411, 2.254, 12.862], [5.46, 0.2, 10.607], [7.543, 5.921, 9.466], [7.746, 10.481, 5.974], [3.649, 1.097, 5.788], [9.071, 6.394, 5.74], [5.152, 4.95, 10.27], [0.784, 0.558, 14.116], [9.815, 1.931, 7.473], [0.899, 1.515, 5.373], [5.989, 4.35, 12.829], [9.45, 4.824, 7.802], [9.256, 0.728, 8.412], [8.181, 7.773, 7.9], [7.981, 8.925, 5.534], [3.351, 4.547, 12.096], [8.459, 2.0, 12.405], [8.751, 1.072, 5.256], [1.421, 0.941, 12.729], [6.31, 8.3, 9.736], [1.042, 3.119, 9.741], [0.31, 8.283, 19.377], [7.208, 8.765, 24.612], [5.441, 7.213, 19.818], [8.958, 6.18, 23.514], [5.456, 0.929, 23.511], [3.727, 4.51, 20.895], [5.456, 6.178, 23.515], [8.945, 8.633, 21.0], [7.208, 4.546, 20.875], [0.363, 5.785, 19.381], [8.822, 1.948, 19.642], [5.435, 5.93, 21.377], [1.955, 10.06, 24.982], [8.876, 3.399, 21.122], [0.211, 4.772, 23.034], [2.013, 5.906, 21.41], [0.207, 8.767, 24.613], [1.956, 6.179, 23.518], [0.204, 10.021, 23.029], [1.942, 0.664, 21.29], [2.023, 3.419, 21.104], [3.705, 10.016, 23.027], [0.207, 3.515, 24.615], [7.208, 2.042, 23.223], [1.954, 2.365, 25.039], [7.095, 5.887, 19.358], [8.871, 7.163, 19.486], [5.442, 8.649, 21.216], [8.947, 5.911, 21.256], [8.958, 7.616, 25.04], [10.738, 0.441, 19.297], [5.456, 10.057, 24.984], [7.215, 9.748, 20.88], [0.208, 7.298, 23.223], [0.185, 2.988, 19.509], [7.108, 0.635, 19.433], [8.955, 10.058, 24.988], [3.693, 9.779, 20.896], [8.958, 0.93, 23.513], [3.707, 8.765, 24.612], [0.198, 9.702, 20.917], [1.957, 7.619, 25.042], [5.432, 0.662, 21.401], [10.714, 10.045, 16.696], [7.209, 10.015, 23.028], [3.706, 7.291, 23.226], [3.697, 8.346, 19.362], [9.263, 10.015, 11.965], [9.079, 7.149, 17.459], [5.463, 1.921, 19.832], [0.206, 2.049, 23.22], [2.046, 1.958, 19.653], [1.97, 8.622, 21.238], [7.208, 7.292, 23.224], [8.954, 4.807, 24.985], [1.993, 7.136, 19.853], [8.989, 0.654, 21.294], [7.098, 8.363, 19.312], [5.457, 2.365, 25.037], [3.703, 4.764, 23.032], [0.18, 4.476, 20.899], [5.455, 3.388, 21.213], [7.204, 4.766, 23.029], [3.706, 2.042, 23.224], [5.455, 4.806, 24.987], [3.706, 3.514, 24.615], [8.958, 2.366, 25.041], [1.954, 0.931, 23.51], [3.79, 0.634, 19.388], [5.457, 7.616, 25.038], [7.207, 3.513, 24.613], [1.957, 4.808, 24.994], [8.438, 4.101, 13.267], [9.052, 0.247, 14.833], [10.363, 4.271, 16.732], [7.125, 3.123, 19.299], [3.177, 0.106, 15.857], [1.578, 1.701, 17.594], [3.785, 3.12, 19.272], [0.743, 7.854, 17.033], [7.563, 7.679, 15.777], [4.021, 4.518, 16.648], [3.721, 5.87, 19.362], [1.119, 7.2, 13.549]]}, "run_times": ["melt and quench of 2 cells with the learned potential PET-MAD, 64 runs (156 atoms): 1,880 to 4,487 s each on 4 vCPUs (AMD EPYC, Intel Xeon).", "r²SCAN relaxation, 124 runs (156 atoms): 123 to 1,184 s each on 16 vCPUs (AMD EPYC, Intel Xeon).", "HSE06 single point, 4 runs (156 atoms): 455 to 1,571 s each on 16 vCPUs (AMD EPYC, Intel Xeon)."]}